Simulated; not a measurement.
{"formula": "Sr2ScInSe5", "space_group": "Cmc2_1", "property": "refractive index and optical absorption", "method": {"name": "r²SCAN+rVV10 by independent particles, moved to HSE06's gap, without excitons, local fields, phonons or spin–orbit coupling", "program": "dft", "known_error": "In our tests on 54 crystals with direct gaps over 1.2 eV, it missed the refractive index measured below the gap by 3% on average, while Abbe numbers were about a quarter too high, and absorption near the edge was often only half the measured."}, "notes": ["The onsets share the error of HSE06's gap. In our tests on 150 semiconductors to which it gave 1 to 4 eV, HSE06 missed the measured gap by 0.3 eV on average, and was up to about 1 eV too narrow in ionic ones.", "The remaining notes are on the crystal's structure and ground state.", "The gap in r²SCAN+rVV10 is typically 20 to 30% too narrow, by our tests."], "caution": "Some of these results are doubtful; see the notes after them.", "structure": {"cell": {"a": 4.092, "b": 18.004, "c": 12.926}, "sites": [["Sr", "4a", 0, 0.1155, 0], ["Sr", "4a", 0, 0.1354, 0.3679], ["Sc", "4a", 0, 0.2143, 0.6592], ["In", "4a", 0, 0.4491, 0.2383], ["Se", "4a", 0, 0.0545, 0.6186], ["Se", "4a", 0, 0.2866, 0.0216], ["Se", "4a", 0, 0.3084, 0.3063], ["Se", "4a", 0, 0.3587, 0.6798], ["Se", "4a", 0, 0.4939, 0.9149]], "relaxed_in": "r²SCAN+rVV10", "starting_structure": "a calculated one from the Alexandria database"}, "values": {"refractive_index_at_long_wavelengths": 2.56, "electronic_permittivity": 6.56, "refractive_index_at_589_nm": 2.81, "refractive_index_at_589_nm_by_polarisation": {"along a": 2.85, "along b": 2.74, "along c": 2.83}, "birefringence_at_long_wavelengths": 0.066, "birefringence_at_589_nm": 0.113, "abbe_number": null, "onset_of_direct_absorption_at_1_per_μm_eV": 2.4, "onset_above_band_gap_eV": 0.11, "onset_of_direct_absorption_at_10_per_μm_eV": 3.12, "direct_absorption_at_589_nm_per_μm": 0, "efficiency_of_an_ideal_solar_cell_0.5_μm_thick_by_direct_absorption_percent": 13.9}, "ground_state": {"method": "r²SCAN+rVV10", "program": "dft", "energy_above_hull_meV_per_atom": 18, "magnetic_order": "none"}, "notes_on_the_results": {"notes": ["Every transition is moved up by 0.43 eV, which makes the least direct gap 2.31 eV, as in HSE06. That is also its band gap, to within 0.02 eV.", "The transition across r²SCAN+rVV10's least direct gap, at Γ, is weak: its Kane energy 2|p|²/m is 0.89 eV, as a mean over polarisations (0.00 along a, 0.00 along b and 2.7 along c). The first transition at that point whose mean Kane energy is 1 eV or more lies 0.09 eV higher.", "The polarisations' onsets lie close together: their spread, from where one reaches 1 per μm to where all do, is 0.07 eV.", "Up to 9 eV, the mean ε₂, smoothed by 0.1 eV, has a peak of 8.1 at 5.6 eV.", "The mean index rises by 0.2665 from 656 to 486 nm, for an Abbe number of 6.8, which doesn't count, since the crystal absorbs at or near those wavelengths.", "Sunlight (AM1.5G) offers 9.0 mA/cm² above the band gap of 2.29 eV, of which a film 500 nm thick on a mirror, with no reflection at its front, absorbs 7.6. With only the radiative loss of a perfect absorber with that gap, a film's efficiency would be 13.9%.", "Spin–orbit coupling, which is left out, narrows the band gap by 0.08 eV, and may move the onsets by as much."]}, "run_times": {"this_property": ["HSE06 single point with band energies (18 atoms, 20 k-points, bands at 2 k-points): 40 s on 16 vCPUs (AMD EPYC).", "r²SCAN+rVV10 single point with independent-particle optics (18 atoms, 40 k-points, 20-point k-mesh for the optics, 240 bands, k·p interpolation between the k-points): 3.2 min on 4 vCPUs (AMD EPYC).", "r²SCAN+rVV10 single point with independent-particle optics (18 atoms, 40 k-points, 1 k-point for the optics, 63 empty bands): 88 s on 4 vCPUs (AMD EPYC).", "Together these used 29 vCPU-minutes."]}}